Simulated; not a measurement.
{"formula": "WMnRuGa", "space_group": "F-43m", "property": "relaxed structure and formation energy", "method": {"name": "r²SCAN", "program": "dft", "known_error": "On alloys and other crystals with few anions or none in our tests, it missed measured formation enthalpies by 0.05 eV per atom and volumes by 1.5% on average. Its competing phases and elements may have used any of our builds. Put on one zero, their energies agreed within 0.13 meV per atom in nine of ten, but about one magnetic run in fifty ended in another state."}, "notes": ["A learned potential took the relaxation's first steps, and DFT finished it. No distortion of lower symmetry was looked for, except any that an order of spins or orbitals brings, so the crystal may be unstable against one.", "The values with spin–orbit coupling rest on a further run, with no atom moved. All the others leave it out.", "The hull is built from a list of measured and predicted phases of these elements, in the same method. Most of those were relaxed by a learned potential and then loosely by DFT, which in a few left the potential's cell as it was.", "In our tests the cohesive energies of 22 transition metals missed by 0.4 eV per atom on average, and a compound carries its elements' errors in proportion.", "The states at the Fermi level are averaged over about 0.1 eV.", "Our list of phases has no other structure of this formula, so none was compared."], "values": {"formation_energy_eV_per_atom": -0.083, "energy_above_hull_meV_per_atom": 166, "cohesive_energy_eV_per_atom": 5.17, "band_gap_eV": 0.0, "states_at_fermi_level_per_eV_per_atom": 0.13, "unenhanced_sommerfeld_coefficient_mJ_per_K2_per_mol_of_atoms": 0.31, "density_g_per_cm3": 12.69, "volume_Å3_per_atom": 13.4, "magnetic_order": "none", "formation_energy_with_spin_orbit_eV_per_atom": -0.076, "band_gap_with_spin_orbit_eV": 0.0, "states_at_fermi_level_with_spin_orbit_per_eV_per_atom": 0.14, "dimensions_of_bonding": 3, "is_polar": false, "nearest_neighbours_Å": {"Mn–Ga": 2.59, "W–Mn": 2.59, "W–Ru": 2.59}, "neighbours": {"W": "4 Mn at 2.59 Å, 4 Ru at 2.59 Å and 6 Ga at 2.99 Å", "Mn": "4 W at 2.59 Å, 4 Ga at 2.59 Å and 6 Ru at 2.99 Å", "Ru": "4 W at 2.59 Å, 4 Ga at 2.59 Å and 6 Mn at 2.99 Å", "Ga": "4 Mn at 2.59 Å, 4 Ru at 2.59 Å and 6 W at 2.99 Å"}, "lowest_mixture_of_other_formulas": [{"formula": "Mn2RuGa", "space_group": "F-43m", "share_of_atoms": 0.4, "formation_energy_eV_per_atom": -0.288, "structure_is_from": "our own calculations"}, {"formula": "W", "share_of_atoms": 0.25}, {"formula": "Ru2MnGa", "space_group": "Fm-3m", "share_of_atoms": 0.2, "formation_energy_eV_per_atom": -0.337, "structure_is_from": "the Materials Project"}, {"formula": "RuGa2", "space_group": "Fddd", "share_of_atoms": 0.15, "formation_energy_eV_per_atom": -0.439, "structure_is_from": "the Materials Project"}], "energy_above_that_mixture_meV_per_atom": 166}, "structure": {"cell": {"a": 5.985}, "sites": [["W", "4a", 0, 0, 0], ["Mn", "4c", 0.25, 0.25, 0.25], ["Ru", "4d", 0.75, 0.75, 0.75], ["Ga", "4b", 0.5, 0.5, 0.5]], "relaxed_in": "r²SCAN", "before_relaxation": {"source": "a calculated one from the Open Quantum Materials Database", "space_group": "F-43m", "cell": {"a": 6.041}, "sites": [["W", "4a", 0, 0, 0], ["Mn", "4c", 0.25, 0.25, 0.25], ["Ru", "4d", 0.75, 0.75, 0.75], ["Ga", "4b", 0.5, 0.5, 0.5]]}}, "notes_on_the_results": {"notes": ["The formation energy is relative to bcc W, antiferromagnetic δ-Mn (lower in r²SCAN than its usual form), hcp Ru and α-Ga.", "This is the lowest state found from five collinear starts. With the two compared states relaxed and with the full k-points, the best magnetic state is antiferromagnetic, with moments of up to 3.1 μB, and lies 70 meV per Mn higher.", "It has no gap, as the valence and conduction bands overlap, by at least 0.67 eV.", "With spin–orbit coupling it has no gap, as the valence and conduction bands overlap by at least 0.73 eV. Without it there is none, as they overlap by at least 0.67 eV. The two overlaps come from different k-points, so a change in them needn't all be the coupling's."]}, "run_times": {"relaxation_and_ground_state": ["The learned potential PET-OMat, first guess at the structure, which DFT may not use (4 atoms): 12 s on 4 vCPUs (AMD EPYC).", "r²SCAN single point, 7 runs: from 6 s (4 atoms, 9×9×9 k-mesh, light settings) to 57 s (8 atoms, 768 k-points, spin-polarised) on 4 vCPUs (Intel Xeon), summing to 3.0 min.", "r²SCAN relaxation, 2 runs (4 atoms): 14 s (9×9×9 k-mesh, 5 steps) and 31 s (16×16×16 k-mesh, 4 steps) on 4 vCPUs (Intel Xeon).", "r²SCAN relaxation (8 atoms, 294 k-points, spin-polarised, 8 steps): 27 s on 16 vCPUs (Intel Xeon).", "r²SCAN single point, 2 runs (4 atoms, spin-polarised, light settings): 23 s (1,024 k-points) and 24 s (9×9×9 k-mesh) on 4 vCPUs (Intel Xeon).", "r²SCAN single point with band energies, 4 runs (4 atoms, 9×9×9 k-mesh): from 9 s (bands at 9 k-points) to 21 s (bands at 414 k-points) on 4 vCPUs (Intel Xeon), summing to 54 s.", "r²SCAN single point with density of states (4 atoms, 14×14×14 k-mesh): 20 s on 4 vCPUs (Intel Xeon).", "r²SCAN+SOC single point with density of states (4 atoms, 14×14×14 k-mesh): 13 s on 16 vCPUs (Intel Xeon).", "r²SCAN+SOC single point with band energies (4 atoms, 14×14×14 k-mesh, bands at 10 k-points): 34 s on 4 vCPUs (Intel Xeon).", "Together these used 37 vCPU-minutes."]}}